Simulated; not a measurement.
{"formula": "Dy", "space_group": "R-3m", "property": "phonon-limited electrical resistivity", "method": {"name": "An attempt at harmonic phonons and their coupling to the electrons by linear response in r²SCAN, without spin–orbit coupling, and then at the Boltzmann equation, whose result our own script scales to the converged plasma energy", "program": "our DFT code", "known_error": "In our tests it gave 0.8 to 1.4 times the measured resistivities of 15 elements, and over twice that of Cd, but no crystal in those tests has 4f moments."}, "notes": ["The 4f moments of Dy, which would scatter the carriers too, are left out.", "The remaining notes are on the crystal's structure and ground state.", "Dy is calculated as trivalent, with its 4f electrons held in the core, so their moment and levels are left out. Its PAW file is pslibrary's, regenerated with an added f projector that was set by agreement with VASP.", "r²SCAN can give a metal moments that are too large, or that the real one lacks, and can choose the wrong order."], "caution": "Some of these results are doubtful; see the notes after them.", "structure": {"cell": {"a": 3.588, "c": 25.791}, "sites": [["Dy", "3a", 0, 0, 0], ["Dy", "6c", 0, 0, 0.2224]], "relaxed_in": "r²SCAN", "starting_structure": "a calculated one from the Materials Project"}, "values": {"resistivity_300K_microohm_cm": null}, "ground_state": {"method": "r²SCAN", "program": "our DFT code", "energy_above_hull_meV_per_atom": 0, "magnetic_order_without_4f_moments": "antiferromagnetic"}, "notes_on_the_results": {"notes": ["No value is given. The ground state has moments, which a run in PBEsol didn't keep, and this calculation is of the crystal without them.", "The run's numbers follow all the same. They may be far off.", "Our DFT code relaxed the crystal again in r²SCAN, where its volume is 1.3% smaller. Linear response gave its harmonic phonons and their coupling to the electrons, on a mesh that stands for a supercell 12 Å wide. The electrons' smearing of 0.4 eV, with which the phonons were calculated, can hide a weak charge-density wave. For the sums over the Fermi surface, the phonons and their coupling were interpolated onto a much denser mesh.", "By the Boltzmann equation, phonons give a perfect crystal 73.2 μΩ cm at 300 K, as the inverse of its mean conductivity. It is 74.7 in the plane of a and b, and 70.2 along c.", "Carriers, in r²SCAN: a plasma energy of 3.54 eV, 1.26 states per eV per atom at the Fermi level, and a root mean square speed of 0.35 × 10⁶ m/s. The plasma energy is a root mean square over directions. It is 3.54 in the plane of a and b, and 3.54 along c.", "Scattering: λ = 0.71, and λ_tr = 0.78 with each collision counted by how much it turns the current. Half of λ_tr comes from phonons under 8.1 meV. The lifetime, by Drude's formula, is 5.34 fs.", "In μΩ cm, the resistivity is 1207 λ_tr over the square of the plasma energy in eV, times 0.99 for how fully 300 K excites the phonons, and times 0.99 for the rest: the current favours the states that scatter least, and the bands change within kT of the Fermi level. With only the temperature and the phonons' excitation changed, as in Ziman's formula, it rises by 0.340% per K at 300 K, and falls to 16.4 μΩ cm at 77 K, where that formula errs high. Half of the resistivity at 77 K comes from phonons under 7.8 meV.", "The mean free path, weighted by the current, is 2.09 nm. That is so short that a real crystal's resistivity would begin to saturate, below this value. A square wire 8 nm wide along c, the best of three directions at right angles, would have 84.2 μΩ cm, if its walls scatter every electron diffusely. Wires in other directions may differ: in our two tests on cubic metals, they gave up to 7% more in NiAl, and about twice as much in ReO₃.", "By Drude's formula, the resistivity is scaled from the plasma energy on the Fermi surface's mesh to the converged one. The mean free path isn't scaled, and its change with the mesh isn't given. With an eighth of the points on the mesh for the Fermi surface, the resistivity comes out within 1%, and the wire's differs by under 1%. The full mesh's density of states is within 3% of the converged one. The phonons' own mesh wasn't refined. At q = (0, 0, 1.5) and q = (0.5, 0, 0.5) in the reciprocal axes of the cell that is given, where a distortion would double the primitive cell, the phonons are merely interpolated, so an instability there could be missed."]}, "run_times": {"this_property": ["Our DFT code, r²SCAN single point (3 atoms, 100 k-points): 2 s on 4 vCPUs (AMD EPYC).", "Our DFT code, r²SCAN relaxation (3 atoms, 512 k-points, 5 steps): 6 s on 4 vCPUs (AMD EPYC).", "Our DFT code, r²SCAN relaxation (3 atoms, 2,700 k-points, 3 steps): 6 s on 16 vCPUs (AMD EPYC).", "Our DFT code, r²SCAN DFPT electron–phonon coupling with its ground state, Boltzmann resistivity and Eliashberg equations (3 atoms, 432 k-points, 16-point q-mesh, 8,192-point fine k- and q-mesh): 14 min on 16 vCPUs (Intel Xeon).", "Together these used 3.6 vCPU-hours."]}}